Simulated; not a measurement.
{"material": "amorphous Zn₄₀Sn₃₁Al₁₉Ga₁₀ oxide", "nominal_atomic_percent": {"Al": 7.74, "Ga": 4.07, "O": 59.27, "Sn": 12.63, "Zn": 16.29}, "how_its_cells_were_made": "The learned potential PET-MAD-S 1.6 cooled 6 melts of about 102 atoms (starting temperature 3100 to 3800 K) at 69 to 85 K/ps, with its pressure corrected to DFT's, to 45% of their starting temperature, and then to 300 K in a few ps. VASP, in r²SCAN+rVV10 without spin, then relaxed each glass's atoms and volume at 0 K. Springs kept the hot anions from pairing. So fast a quench leaves more disorder than a real glass has, and the composition may really crystallise or unmix.", "cell": "Number 4 of 6. One cell's values scatter about the glass's.", "atoms_in_the_cell": {"Al": 8, "Ga": 4, "O": 58, "Sn": 12, "Zn": 16}, "structure": {"method": "A learned potential's quench, last relaxed in r²SCAN+rVV10 by our DFT code.", "cubic_cell_side_angstrom": 10.424, "positions_angstrom": {"Al": [[4.25, 8.28, 5.27], [3.58, 2.06, 7.81], [3.64, 0.48, 10.38], [6.96, 7.89, 2.99], [1.29, 5.44, 9.24], [8.16, 7.76, 8.78], [0.85, 1.19, 8.84], [1.13, 2.83, 6.28]], "Ga": [[9.4, 6.61, 4.12], [8.96, 2.25, 4.77], [10.07, 4.17, 1.92], [6.88, 4.24, 4.14]], "O": [[3.52, 9.45, 4.07], [1.2, 3.29, 2.4], [1.89, 0.45, 10.11], [7.54, 1.68, 9.94], [5.32, 4.92, 4.81], [1.88, 6.97, 8.53], [5.64, 7.59, 4.3], [6.27, 6.4, 2.21], [2.77, 4.66, 9.8], [0.02, 4.72, 8.26], [8.01, 5.43, 4.99], [3.26, 6.68, 4.88], [9.69, 8.18, 9.5], [2.38, 3.75, 5.47], [3.75, 4.47, 2.43], [8.54, 9.26, 7.18], [7.85, 6.62, 7.43], [7.1, 9.15, 9.35], [8.42, 8.24, 1.83], [6.66, 3.8, 2.35], [0.15, 2.16, 10.25], [6.08, 0.0, 4.66], [2.92, 8.53, 6.51], [9.1, 5.67, 2.45], [1.27, 8.2, 0.69], [3.4, 7.09, 2.0], [4.88, 3.18, 7.19], [3.88, 0.82, 6.6], [8.71, 0.32, 1.83], [8.95, 0.41, 4.83], [4.55, 5.98, 7.41], [9.06, 2.82, 3.03], [4.82, 7.05, 9.77], [6.56, 1.06, 7.42], [1.86, 2.41, 7.89], [9.69, 1.36, 7.92], [9.9, 3.39, 5.88], [10.38, 6.24, 5.65], [4.32, 1.91, 3.99], [1.01, 1.25, 5.55], [8.13, 6.48, 10.19], [0.21, 7.67, 3.01], [7.14, 2.68, 5.08], [3.29, 1.84, 1.28], [0.58, 5.48, 0.55], [7.85, 3.81, 7.98], [8.24, 8.19, 4.28], [1.0, 0.05, 2.62], [8.69, 3.77, 0.64], [1.1, 10.05, 7.91], [4.04, 9.55, 9.15], [5.49, 8.45, 6.71], [0.54, 9.08, 5.09], [6.06, 9.11, 2.1], [3.76, 9.82, 1.38], [5.84, 4.09, 10.22], [5.91, 1.38, 1.69], [4.48, 1.72, 9.31]], "Sn": [[5.49, 1.64, 5.67], [7.8, 2.08, 1.57], [4.49, 6.11, 3.36], [1.31, 1.55, 1.34], [10.16, 10.27, 6.47], [7.23, 5.2, 0.92], [3.74, 7.76, 8.2], [6.31, 2.71, 8.69], [4.87, 0.16, 2.95], [9.07, 5.09, 6.8], [9.94, 7.25, 0.94], [9.73, 9.55, 3.32]], "Zn": [[7.49, 9.59, 0.76], [3.71, 4.91, 6.08], [2.2, 8.75, 2.3], [4.68, 8.17, 0.84], [5.62, 9.9, 8.13], [8.18, 0.3, 8.58], [4.51, 5.2, 9.26], [9.33, 3.24, 9.19], [2.82, 3.2, 3.65], [2.58, 5.49, 1.15], [1.12, 8.75, 9.3], [4.79, 3.07, 1.46], [7.26, 9.25, 5.71], [2.46, 10.38, 5.48], [1.49, 7.4, 5.65], [6.23, 6.49, 6.35]]}}, "density": {"method": "The volume that VASP's r²SCAN+rVV10 gave after the learned potential's quench.", "known_error": "It was 4% from the measured density (root mean square) in 45 oxide glasses and dense films.", "g_per_cm3": 5.71}, "thermal_conductivity": {"method": "Calculated by the harmonic theory of Allen and Feldman, in r²SCAN+rVV10 without spin, by our plane-wave PAW DFT code. That relaxed the cell's atoms again at its volume, to 0.003 eV/Å, and found its force constants by perturbation theory, at 500 eV and Γ. They were interpolated to 4×4×4 wavevectors, with the long-ranged forces of the Born charges. A mode's diffusivity sums its couplings to the others by the heat flux, and we gave that sum's delta function a Gaussian's standard deviation of 1.2 meV, which is four spacings of the lower half of the modes. The modes have Bose–Einstein statistics, and the structure is frozen at every temperature. Anharmonicity, the long free paths of sound waves, any electrons' heat and a film's interfaces are left out.", "known_error": "It usually reads low, and it failed its check on films. For about 55 bulk oxide glasses at room temperature, it gave a median 0.8 of the measured value, and 0.65 to 1.1 for eight in ten. About a quarter of those were measured as diffusivities, which we multiplied by our own heat capacities. For 19 oxide and nitride films the median was 0.8 too, but that range was 0.5 to 1.6, and it predicted the changes between one laboratory's films no better than assuming none. In–Zn and In–Ga–Zn oxides read 0.45 to 0.75, and no oxide of Hf or Zr could be checked. Other temperatures are nearly unchecked, and the cold values can be much lower still, as Si₃N₄'s was at 100 K.", "at_300_k_w_per_m_k": 0.9, "along_x_y_and_z_at_300_k_w_per_m_k": [0.862, 0.881, 0.957], "by_temperature_w_per_m_k": {"100 K": 0.475, "150 K": 0.641, "200 K": 0.758, "250 K": 0.841, "300 K": 0.9, "400 K": 0.973, "500 K": 1.01, "600 K": 1.04}}, "dielectric_response": {"method": "Perturbation theory in r²SCAN+rVV10 by our DFT code, on a shifted 2×2×2 mesh, with the ions' part from the harmonic modes at Γ. One soft mode can dominate that part in a cell.", "known_error": "These weren't themselves checked against measurements. In 356 oxide cells both constants were a median 2% above those of a method in VASP, whose static constant erred by about 25% against measured oxides. That one was 1.6 to 1.8 times too high for five of nine films with much La or Zr, and only 0.4 to 0.6 of the four highest measured constants, those of Nb₂O₅, SrTa₂O₆, LaLuO₃ and a bismuth borate.", "electronic_dielectric_constant": 3.92, "static_dielectric_constant": 14.8, "mean_born_charges_e": {"Al": 2.85, "Ga": 2.97, "O": -2.04, "Sn": 4.01, "Zn": 2.21}}, "run_times": ["r²SCAN+rVV10 relaxation, perturbation theory with a field and Allen–Feldman sums in our DFT code (98 atoms): 498 s on 16 vCPUs (AMD EPYC)."]}